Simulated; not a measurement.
{"formula": "Tl3MnCl5", "space_group": "I4/mcm", "property": "altermagnetism and spin splitting", "method": {"name": "r²SCAN+U+rVV10 (U = 1.7 eV on Mn)", "program": "dft", "known_error": "Its classing of a given order agreed with a second analysis for all 137 antiferromagnets in our tests, so it is as sure as the calculated order and structure."}, "notes": ["The values leave out spin–orbit coupling.", "The remaining notes are on the crystal's structure and ground state.", "In our tests on five chlorides and bromides, the gap in r²SCAN with a U was up to 1.5 eV too narrow.", "With spin–orbit coupling a gap in r²SCAN+U+rVV10 is usually too narrow, so it needn't be nearer the real one than the gap without.", "r²SCAN+U+rVV10 can choose the wrong magnetic order, or give one to a crystal that really has none."], "structure": {"cell": {"a": 8.175, "c": 14.925}, "sites": [["Tl", "4a", 0, 0, 0.25], ["Tl", "8h", 0.1542, 0.6542, 0], ["Mn", "4b", 0, 0.5, 0.25], ["Cl", "4c", 0, 0, 0], ["Cl", "16l", 0.161, 0.661, 0.347]], "relaxed_in": "r²SCAN+U+rVV10 (U = 1.7 eV on Mn)", "starting_structure": "a calculated one from the Alexandria database"}, "values": {"is_altermagnet": false, "largest_spin_moment_within_a_sphere_μB": 4.31}, "ground_state": {"method": "r²SCAN+U+rVV10", "program": "dft", "energy_above_hull_meV_per_atom": 27, "magnetic_order": "antiferromagnetic"}, "notes_on_the_results": {"notes": ["In the calculated order, spins are opposed in all of the Mn–Mn pairs at 5.78 Å and in all at 7.46 Å. The real crystal's pattern can be another.", "It isn't an altermagnet, since an inversion takes one spin's atoms to the other's, which makes the two spins' bands the same at every k-point. None of the orders that were searched is one."]}}